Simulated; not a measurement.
{"formula": "Cs3Rb3SrI8", "space_group": "R-3m", "property": "Bader charges", "method": {"name": "r²SCAN+rVV10, with Bader's analysis of the density", "program": "our DFT code", "known_error": "In our tests on over 100 crystals, our DFT code's and VASP's mean charges of an element differed by 0.01 e in the median, and by about 0.3 e at most, in perchlorates, where our DFT code's match a calculation with all the electrons."}, "notes": ["A Bader charge is not an oxidation state: in a salt it's usually smaller, and in an alloy it also counts how the atoms share the space.", "Our own script averages the atoms' charges, and gives any maximum of the density on a bond between two like atoms of a non-metal or metalloid to those atoms.", "The values leave out spin–orbit coupling.", "The remaining notes are on the crystal's structure and ground state.", "The gap of a halide in r²SCAN+rVV10 is typically 25 to 35% too narrow, by our tests.", "With spin–orbit coupling a gap in r²SCAN+rVV10 is usually too narrow, so it needn't be nearer the real one than the gap without."], "structure": {"cell": {"a": 10.373, "c": 26.476}, "sites": [["Cs", "9d", 0.5, 0, 0.5], ["Rb", "9e", 0.5, 0, 0], ["Sr", "3a", 0, 0, 0], ["I", "6c", 0, 0, 0.2552], ["I", "18h", 0.151, 0.849, 0.0711]], "relaxed_in": "r²SCAN+rVV10", "starting_structure": "a calculated one from the Alexandria database"}, "values": {"mean_charges_e": {"Cs": 0.82, "Rb": 0.83, "Sr": 1.55, "I": -0.81}, "mean_basin_volumes_Å3": {"Cs": 41.4, "Rb": 30.7, "Sr": 20.8, "I": 61.2}}, "ground_state": {"method": "r²SCAN+rVV10", "program": "our DFT code", "energy_above_hull_meV_per_atom": 30, "magnetic_order": "none"}, "notes_on_the_results": {"notes": ["The basins leave out 12% of the cell, where the density is under 0.001 electrons per bohr³."]}, "run_times": {"this_property": ["Our DFT code, r²SCAN+rVV10 single point with Bader charges (15 atoms, 4×4×4 k-mesh): 23 s on 16 vCPUs (Intel Xeon)."]}}